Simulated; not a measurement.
{"title": "HF turning SH into H₂S, with NH₃ as the proton's relay, on zinc-blende ZnS(110), with one H₂S for each top Zn, a third of them split into SH and H", "sort": "an anion's removal by an acid", "process": "chemical etching, by neutral molecules or atoms in a vacuum, with no ions, light or solvent", "equation": "*Zn + *SH + HF(g) + NH₃(g) → *Zn–F + H₂S(g) + NH₃(g)", "notation": "A star marks an atom that is bound to the rest of the solid, a dot a dangling bond, and (g) one molecule or atom in the gas.", "surface": "zinc-blende ZnS(110), with one H₂S for each top Zn, a third of them split into SH and H.", "molecules": ["HF, hydrogen fluoride", "NH₃, ammonia"], "series": [{"series": "A molecule parts over two of the surface's atoms (the etchant: HF; the surface: zinc-blende ZnS(110), with one H₂S for each top Zn, a third of them split into SH and H; the atoms to which its halves are drawn: Zn and SH)", "what_changes": "the proton's relay", "here": "NH₃"}], "method": {"slab": "The slab was cut from the bulk crystal, with 5 atomic layers and a bare, relaxed back. The lowest 2 are held. The top's arrangement is the lowest in DFT of several that annealing with the learned potential PET-MAD-S proposed. For this record DFT relaxed all but the 24 held atoms of the slab's 78 (Zn₃₀H₁₂S₃₆), in a periodic cell of 11.39 by 10.74 Å at 90° (1.22 nm²) that is 25 Å high.", "dft": "Plane-wave PAW DFT, with a cutoff of 570 eV (around which the plane waves fade out), a 2×2 mesh of k-points shifted from Γ by 0.5 and 0.5 of a step, Gaussian smearing of 0.01 eV and a dipole correction. Each gas is one molecule in a box, at the same cutoff. Structures were converged on r²SCAN+rVV10's own forces, to 0.03 eV/Å unless a doubt says otherwise, by our optimiser, in which a learned potential only chooses the next point. Each energy is then a single point with a search for lower electronic states, magnetic ones included. The values in HSE06-D3(BJ), rev-vdW-DF2, RPBE and ωB97M-V are such single points on r²SCAN+rVV10's structures, and not those methods' own minima or saddles. RPBE has no dispersion term, so can put a state that dispersion binds, as it does a large adsorbed molecule, far too high.", "search": "Paths were searched with the potential PET-MAD (PET-MAD-S 1.6, learned from r²SCAN without spin), with D3(BJ) added. From 8 choices of reacting atoms it relaxed 359 poses with the bonds half made, tried to climb from 69 of them to saddles, and drove the bonds from 30 other starts, and found 21 paths, repeats included. The choices were of these sorts: over two bonded atoms; over two atoms that aren't bonded. 3 of the lowest paths were then tried in DFT. A path, or another reaction altogether, may exist. Beside those counts, a second search from 40 new starts, with another learned potential, offered DFT one further path. The lowest product was also sought by a second search, from new starts. DFT also relaxed another form of the surface before the step, which another step's search on this surface had reached.", "zero_point_terms": "They are harmonic, from the vibrations of 13 atoms at and around the reacting bonds, with all the others held.", "warnings": "The optimiser's points go through the program's interface for dynamics, which can warn of a trajectory's energy whenever the search jumps to an unrelated structure. A real change of electronic state at a given structure shows against its single point, and is then listed as a doubt."}, "known_errors": ["This sort of step hasn't been checked against measurements. Where 17 saddles from the same search were set against experiments, mostly for small molecules on silicon and metals, r²SCAN+rVV10's energy from the gas was off by 0.38 eV on average (70% of their mean size), and too low in 16.", "In a random 44 steps with a whole barrier, a harder search from another seed moved that by a mean 0.04 eV (3%), and lowered no highest saddle by over 0.05 eV, but in two it found only a barrier 0.3 or 0.5 eV (5 or 48%) higher. Of eight with a partial or stray path, it lowered one by 1.05 eV (75% of those barriers' mean). Of 11 with no barrier, it gave a saddle in one. ", "Energies are electronic ones, extrapolated to no smearing, with no zero-point, thermal or entropy terms and no spin–orbit coupling. They hold for this slab and coverage, and the slab's size wasn't varied for this case."], "doubts": ["Some of these results are doubtful; see the notes after them."], "reacting_bonds": {"mechanism_searched": "The molecule's F goes to Zn. Its H goes to SH, which leaves as H₂S. The proton goes by way of NH₃, which takes it and gives up one of its own.", "where_the_product's_search_began": "over two bonded atoms", "bonds_to_form": ["Zn49–F79", "N81–H80", "S61–H82"], "bonds_to_break": ["F79–H80", "N81–H82"], "bonds_free_to_break_or_stay": ["S61–Zn49"]}, "outcome": "No path for this step was found, so the barrier is unknown. The search ended thus: “The search hadn't ended after 540 DFT calculations.” The product is the lowest that a separate search with the potential found, relaxed by DFT.", "values": [{"quantity": "barrier", "definition": "No path was found.", "eV": null}, {"quantity": "adsorption energy", "definition": "The energy of the adsorbed complex less that of the reactants apart. It's negative where the gas binds, before it reacts. Only places near the reacting sites were searched.", "eV": {"HSE06-D3(BJ)": -1.29, "rev-vdW-DF2": -1.26, "RPBE": -0.58, "ωB97M-V": -1.23}, "zero_point_term_to_add_eV": {"r²SCAN+rVV10": 0.15}}, {"quantity": "reaction energy"}, {"quantity": "reaction energy, from a lower form of the surface"}], "states": {"about": "All of these are r²SCAN+rVV10's, unless a key names another method. An atom's number is its place in the cell, and a bonded neighbour is any atom within about 1.3 times the sum of the covalent radii, which at a saddle can be a mere contact. Energies count from the surface before the step, with any arriving gas far away. Stiff vibrations are the harmonic ones above 1300 cm⁻¹, of the atoms around the reacting bonds alone. A slab's gap and edges are those of the whole thin slab at its k-points, surface states and underside included, so they aren't the material's own. Those points omit Γ, so they can overstate even the slab's gap, and serve only to compare states. Where a molecule has no bound empty level, its LUMO is a state of its box. The dipole is the whole cell's, and is positive where its positive end is on top.", "in_order": [{"state": "the surface before the step", "is": "a minimum", "lengths_Å": {"S61–Zn49": 2.29}, "stiff_vibrations_per_cm": [2566, 2657], "bonded_neighbours_Å": {"Zn49": "S61 2.29, S56 2.29, S43 2.32, S60 2.45", "S61": "H62 1.35, Zn49 2.29"}, "bader_charges_e": {"Zn49": 0.95, "S61": -0.46}, "gap_eV": {"r²SCAN+rVV10": 3.68, "HSE06-D3(BJ)": 4.38}, "band_edges_from_the_vacuum_eV": {"r²SCAN+rVV10": {"highest_filled": -5.77, "lowest_empty": -2.09}, "HSE06-D3(BJ)": {"highest_filled": -6.24, "lowest_empty": -1.86}}, "dipole_e_Å": 0.5}, {"state": "the first arriving gas", "is": "a molecule of HF", "lengths_Å": {"F79–H80": 0.92}, "stiff_vibrations_per_cm": [4095], "bonded_neighbours_Å": {"F79": "H80 0.92", "H80": "F79 0.92"}, "bader_charges_e": {"F79": -0.72, "H80": 0.72}, "homo_lumo_gap_eV": {"r²SCAN+rVV10": 9.73, "HSE06-D3(BJ)": 10.74}}, {"state": "the second arriving gas", "is": "a molecule of NH₃", "lengths_Å": {"N81–H82": 1.01}, "stiff_vibrations_per_cm": [1670, 1671, 3475, 3592, 3594], "bonded_neighbours_Å": {"N81": "H84 1.01, H82 1.01, H83 1.01", "H82": "N81 1.01"}, "bader_charges_e": {"N81": -1.05, "H82": 0.35}, "homo_lumo_gap_eV": {"r²SCAN+rVV10": 6.23, "HSE06-D3(BJ)": 6.76}}, {"state": "the adsorbed complex", "is": "a minimum off the path, the lowest that was found with the gas whole, which may lie at another site", "lengths_Å": {"N81–H80": 1.39, "F79–H80": 1.06, "N81–H82": 1.02, "H83–S61": 2.45, "F79–S69": 2.85}, "bonded_neighbours_Å": {"S61": "H62 1.35, Zn49 2.28", "S69": "H77 1.34, H70 1.36, Zn53 2.43", "F79": "H80 1.06", "H80": "F79 1.06", "N81": "H84 1.01, H82 1.02, H83 1.02", "H82": "N81 1.02", "H83": "N81 1.02"}, "bader_charges_e": {"S61": -0.56, "S69": 0.0, "F79": -0.8, "H80": 0.66, "N81": -1.13, "H82": 0.41, "H83": 0.43, "sum over the atoms from the gas": -0.04}, "gap_eV": {"r²SCAN+rVV10": 3.69, "HSE06-D3(BJ)": 4.39}, "dipole_e_Å": 0.72}, {"state": "the surface after the step", "is": "a minimum", "lengths_Å": {"Zn49–F79": 1.91}, "stiff_vibrations_per_cm": [2565], "bonded_neighbours_Å": {"Zn49": "F79 1.91, S56 2.26, S43 2.30, S60 2.44", "F79": "Zn49 1.91"}, "bader_charges_e": {"Zn49": 1.09, "F79": -0.76}, "gap_eV": {"r²SCAN+rVV10": 3.68, "HSE06-D3(BJ)": 4.38}, "band_edges_from_the_vacuum_eV": {"r²SCAN+rVV10": {"highest_filled": -6.08, "lowest_empty": -2.4}, "HSE06-D3(BJ)": {"highest_filled": -6.54, "lowest_empty": -2.16}}, "dipole_e_Å": 0.3}, {"state": "the first leaving gas", "is": "a molecule of H₂S", "lengths_Å": {"S61–H82": 1.34}, "stiff_vibrations_per_cm": [2702, 2717], "bonded_neighbours_Å": {"S61": "H82 1.34, H62 1.34", "H82": "S61 1.34"}, "bader_charges_e": {"S61": 0.05, "H82": -0.03}, "homo_lumo_gap_eV": {"r²SCAN+rVV10": 6.18, "HSE06-D3(BJ)": 6.45}}, {"state": "the second leaving gas", "is": "a molecule of NH₃", "lengths_Å": {"N81–H80": 1.01}, "stiff_vibrations_per_cm": [1670, 1670, 3470, 3593, 3594], "bonded_neighbours_Å": {"H80": "N81 1.01", "N81": "H80 1.01, H83 1.01, H84 1.01"}, "bader_charges_e": {"H80": 0.35, "N81": -1.05}, "homo_lumo_gap_eV": {"r²SCAN+rVV10": 6.23, "HSE06-D3(BJ)": 6.76}}]}, "structures": {"about": "Positions in Å of the reacting groups and the atoms that hold them, with the vacuum along +z. The minima and saddles are r²SCAN+rVV10's. The slab is periodic in its plane, so two bonded atoms may be printed a cell apart.", "the surface before the step": "S43 3.78 1.34 11.84; Zn49 4.02 0.09 13.78; S56 5.74 -1.42 13.81; S60 1.98 -1.24 13.56; S61 3.88 1.40 15.66; H62 4.20 0.39 16.49", "the surface after the step": "S43 3.78 1.35 11.80; Zn49 4.12 0.06 13.68; S56 5.76 -1.49 13.80; S60 2.00 -1.15 13.64; F79 4.53 1.32 15.06"}, "notes_on_the_results": {"doubts": ["Its whole H₂S molecules would probably leave at the temperatures of deposition.", "One of the potential's lowest adsorbed complexes reacted as DFT relaxed it, by this step or another, so there may be a way with no barrier."]}, "run_times": ["search for the step's paths with the learned potential PET-MAD and D3(BJ), 2 runs (84 atoms): 2,490 to 3,877 s each on 16 vCPUs (Intel Xeon).", "starts for a second search with the learned potential PET-MAD and D3(BJ), 2 runs (84 atoms): 147 to 188 s each on 8 vCPUs (Intel Xeon).", "searches for saddles and their ends with a learned potential, and not DFT, 2 runs (84 atoms): 56 to 114 s each on one shared H100.", "single points on a second search's paths with the learned potential PET-MAD and D3(BJ), 2 runs (84 atoms): 150 to 250 s each on 4 vCPUs (AMD EPYC, Intel Xeon).", "r²SCAN+rVV10 relaxation, with the learned potential PET-MAD choosing the steps, 17 runs (77 to 84 atoms): 64 to 237 s each on 16 vCPUs (AMD EPYC, Intel Xeon, Intel Xeon 6975P-C).", "r²SCAN+rVV10 single point, with a search for lower electronic states, 17 runs (77 to 84 atoms): 75 to 415 s each on 16 vCPUs (AMD EPYC, AMD EPYC 9755, Intel Xeon).", "r²SCAN+rVV10 relaxation of a molecule in the DFT code, with the learned potential PET-MAD choosing the steps, 5 runs (2 to 4 atoms): 11 to 21 s each on 8 vCPUs (AMD EPYC).", "r²SCAN+rVV10 single point of a molecule in the DFT code, with a search for lower electronic states, 5 runs (2 to 4 atoms): 14 to 21 s each on 8 vCPUs (AMD EPYC).", "r²SCAN+rVV10 search for saddles and their ends in the DFT code, with the learned potential PET-MAD choosing the steps, 2 runs (84 atoms): 7,437 to 9,649 s each on 16 vCPUs (AMD EPYC).", "search for the lowest product with the learned potential PET-MAD and D3(BJ), 2 runs (80 to 84 atoms): 290 to 337 s each on 16 vCPUs (AMD EPYC).", "first guesses at the step's saddles with the learned potential PET-MAD and D3(BJ) (80 atoms): 318 s on 16 vCPUs (AMD EPYC).", "relaxations with a learned potential, and not DFT (77 atoms): 39 s on one shared H100.", "checks of the proposed structures with the learned potential PET-MAD and D3(BJ) (80 atoms): 31 s on 8 vCPUs (AMD EPYC).", "relaxations with the learned potential PET-MAD and D3(BJ) (77 atoms): 42 s on 8 vCPUs (AMD EPYC).", "rev-vdW-DF2 single point of a molecule in the DFT code, with a search for lower electronic states, 4 runs (2 to 4 atoms): 9 to 18 s each on 8 vCPUs (AMD EPYC).", "RPBE single point of a molecule in the DFT code, with a search for lower electronic states, 4 runs (2 to 4 atoms): 6 to 12 s each on 8 vCPUs (AMD EPYC).", "HSE06-D3(BJ) single point of a molecule in the DFT code, with a search for lower electronic states, 4 runs (2 to 4 atoms): 10 to 13 s each on 8 vCPUs (AMD EPYC).", "ωB97M-V single point of a molecule in the DFT code, with a search for lower electronic states, 4 runs (2 to 4 atoms): 29 to 43 s each on 8 vCPUs (AMD EPYC).", "rev-vdW-DF2 single point, with a search for lower electronic states, 5 runs (77 to 84 atoms): 76 to 184 s each on 16 vCPUs (AMD EPYC, AMD EPYC 9755, Intel Xeon).", "RPBE single point, with a search for lower electronic states, 5 runs (77 to 84 atoms): 46 to 130 s each on 16 vCPUs (AMD EPYC, AMD EPYC 9755).", "HSE06-D3(BJ) single point, with a search for lower electronic states (78 atoms): 804 s on 16 vCPUs (Intel Xeon).", "ωB97M-V single point, with a search for lower electronic states, 5 runs (77 to 84 atoms): 55 to 62 s each on one H100.", "HSE06-D3(BJ) single point, with a search for lower electronic states, 4 runs (77 to 84 atoms): 19 to 27 s each on one H100.", "r²SCAN+rVV10 force constants by finite differences in the DFT code, 4 runs (77 to 84 atoms): 396 to 1,723 s each on 16 vCPUs (AMD EPYC, AMD EPYC 9755).", "r²SCAN+rVV10 force constants by finite differences in the DFT code, 4 runs (2 to 4 atoms): 25 to 72 s each on 8 vCPUs (AMD EPYC)."]}